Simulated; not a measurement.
{"formula": "VSi2O6", "space_group": "Pbca", "property": "refractive index and optical absorption", "method": {"name": "r²SCAN+U by independent particles, moved to HSE06's gap, without excitons, local fields, phonons or spin–orbit coupling", "program": "dft", "known_error": "We have no test on magnets, and in our tests on 54 other crystals with direct gaps over 1.2 eV, it missed the refractive index measured below the gap by 3% on average."}, "notes": ["The onsets share the error of HSE06's gap. In our tests on seven magnetic oxides of Ti or V, HSE06's gap was 0.9 to 2.2 eV wider than the measured one.", "Coordinates of k are in the reciprocal axes of the conventional cell.", "The remaining notes are on the crystal's structure and ground state.", "r²SCAN+U can choose the wrong magnetic order, or give one to a crystal that really has none.", "A U can give moments to a compound with one d electron that really has none, as it does the metal SrVO₃, and VO₂, whose ions really pair."], "caution": "Some of these results are doubtful; see the notes after them.", "structure": {"cell": {"a": 5.276, "b": 17.755, "c": 8.67}, "sites": [["V", "8c", 0.1183, 0.1254, 0.1475], ["Si", "8c", 0.0534, 0.7241, 0.6632], ["Si", "8c", 0.2109, 0.0244, 0.8342], ["O", "8c", 0.0128, 0.6938, 0.4906], ["O", "8c", 0.0435, 0.5552, 0.7456], ["O", "8c", 0.0693, 0.6825, 0.1796], ["O", "8c", 0.1821, 0.1952, 0.7343], ["O", "8c", 0.2071, 0.5677, 0.3211], ["O", "8c", 0.2195, 0.0569, 0.0095]], "relaxed_in": "r²SCAN+U (U = 1 eV on V)", "starting_structure": "a calculated one from the Alexandria database"}, "values": {"refractive_index_at_long_wavelengths": 1.86, "electronic_permittivity": 3.46, "refractive_index_at_589_nm": 1.92, "refractive_index_at_589_nm_by_polarisation": {"along a": 1.88, "along b": 1.95, "along c": 1.93}, "birefringence_at_long_wavelengths": 0.069, "birefringence_at_589_nm": 0.071, "abbe_number": 13, "onset_of_direct_absorption_at_1_per_μm_eV": 2.79, "onset_above_band_gap_eV": 0.01, "onset_of_direct_absorption_at_10_per_μm_eV": 4.49, "direct_absorption_at_589_nm_per_μm": 0, "efficiency_of_an_ideal_solar_cell_0.5_μm_thick_by_direct_absorption_percent": 6.1}, "ground_state": {"method": "r²SCAN+U", "program": "dft", "energy_above_hull_meV_per_atom": 68, "magnetic_order": "ferromagnetic"}, "notes_on_the_results": {"notes": ["Every transition is moved up by 1.63 eV, which makes the least direct gap 2.78 eV, as in HSE06. That is also its band gap.", "The transition across r²SCAN+U's least direct gap, at a point near k = (0.37, 0.02, 0.34), is forbidden or nearly so: its Kane energy 2|p|²/m is under 0.01 eV. The first transition at that point whose mean Kane energy is 1 eV or more lies 2.41 eV higher.", "The polarisations' onsets lie close together: their spread, from where one reaches 1 per μm to where all do, is 0.01 eV.", "Up to 10 eV, the mean ε₂, smoothed by 0.1 eV, has peaks of 0.76 at 2.9 eV, 2.4 at 5.4 eV, 2.6 at 5.9 eV and 2.4 at 8.4 eV.", "Sunlight (AM1.5G) offers 3.2 mA/cm² above the band gap of 2.78 eV, of which a film 500 nm thick on a mirror, with no reflection at its front, absorbs 2.7. With only the radiative loss of a perfect absorber with that gap, a film's efficiency would be 6.1%. That is as uncertain as the absorption near the edge.", "The shift exceeds the gap that it corrects, so the strength of the absorption near the edge is uncertain. Where that absorption is strong, the index is uncertain too, even at long wavelengths. In a magnet one shift for all transitions is crude, and those within an ion's own shell, which colour many such crystals, are missing.", "The remaining notes are on the crystal's structure and ground state.", "Another structure of this formula, one from the Materials Project in space group P-1, lies 8 meV per atom below the crystal."]}, "run_times": {"this_property": ["HSE06 single point with band energies (72 atoms, 8 k-points, bands at 7 k-points, spin-polarised): 2.3 min on 32 vCPUs (AMD EPYC).", "r²SCAN+U single point with independent-particle optics (72 atoms, 60 k-points, 30-point k-mesh for the optics, 459 bands, k·p interpolation between the k-points, spin-polarised): 3.0 min on 16 vCPUs (AMD EPYC).", "r²SCAN+U single point with independent-particle optics (72 atoms, 60 k-points, 1 k-point for the optics, 128 empty bands, spin-polarised): 3.9 min on 16 vCPUs (AMD EPYC).", "Together these used 3.1 vCPU-hours."]}}